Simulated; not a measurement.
{"formula": "C9H5BrO2", "space_group": "P2_1", "property": "electric field gradients and quadrupole couplings", "method": {"name": "r²SCAN+rVV10", "program": "dft", "known_error": "In our tests on 74 crystals, 83 quadrupole couplings of various elements lay typically 10% from the measured ones, and within 25% four times in five, though small ones can be far off."}, "notes": ["The gradients are for atoms at rest. Vzz is the tensor's principal value of largest size. A coupling is the size of eQVzz/h, for the isotope's tabulated quadrupole moment Q (Stone, IAEA, INDC(NDS)-0833, 2021). A site's number counts its element's sites in the structure's order.", "Our tests had no ²H. Where water or a CH₃, NH₃ or NH₄ group turns, a measured coupling is an average, and can be far smaller.", "The remaining notes are on the crystal's structure and ground state.", "In a crystal of molecules, the gap in r²SCAN+rVV10 was typically 35 to 45% narrower than by G₀W₀ in our tests."], "caution": "Some of these results are doubtful; see the notes after them.", "values": {"sites": {"C1": {"Vzz_1e21_V_per_m2": 2.48, "asymmetry": 0.2}, "C2": {"Vzz_1e21_V_per_m2": 2.87, "asymmetry": 0.25}, "C3": {"Vzz_1e21_V_per_m2": -3.67, "asymmetry": 0.37}, "C4": {"Vzz_1e21_V_per_m2": -4.58, "asymmetry": 0.03}, "C5": {"Vzz_1e21_V_per_m2": -3.29, "asymmetry": 0.8}, "C6": {"Vzz_1e21_V_per_m2": 1.95, "asymmetry": 0.25}, "C7": {"Vzz_1e21_V_per_m2": 2.1, "asymmetry": 0.13}, "C8": {"Vzz_1e21_V_per_m2": 2.75, "asymmetry": 0.23}, "C9": {"Vzz_1e21_V_per_m2": 4.04, "asymmetry": 0.25}, "H1": {"Vzz_1e21_V_per_m2": 2.87, "asymmetry": 0.07, "isotope": "2H", "quadrupole_coupling_size_MHz": 0.198, "highest_NQR_line_MHz": 0.152}, "H2": {"Vzz_1e21_V_per_m2": 2.8, "asymmetry": 0.08, "isotope": "2H", "quadrupole_coupling_size_MHz": 0.193, "highest_NQR_line_MHz": 0.149}, "H3": {"Vzz_1e21_V_per_m2": 2.84, "asymmetry": 0.06, "isotope": "2H", "quadrupole_coupling_size_MHz": 0.196, "highest_NQR_line_MHz": 0.15}, "H4": {"Vzz_1e21_V_per_m2": 2.77, "asymmetry": 0.06, "isotope": "2H", "quadrupole_coupling_size_MHz": 0.192, "highest_NQR_line_MHz": 0.146}, "H5": {"Vzz_1e21_V_per_m2": 2.84, "asymmetry": 0.05, "isotope": "2H", "quadrupole_coupling_size_MHz": 0.196, "highest_NQR_line_MHz": 0.15}, "O1": {"Vzz_1e21_V_per_m2": 14.9, "asymmetry": 0.16, "isotope": "17O", "quadrupole_coupling_size_MHz": 9.23, "highest_NQR_line_MHz": 2.75}, "O2": {"Vzz_1e21_V_per_m2": -16.5, "asymmetry": 0.04, "isotope": "17O", "quadrupole_coupling_size_MHz": 10.2, "highest_NQR_line_MHz": 3.06}, "Br": {"Vzz_1e21_V_per_m2": 73.4, "asymmetry": 0.05, "Vzz_axis": "towards a neighbouring C", "isotope": "79Br", "quadrupole_coupling_size_MHz": 548, "highest_NQR_line_MHz": 274}}}, "structure": {"cell": {"a": 3.82, "b": 5.594, "c": 17.143, "beta": 95.42}, "sites": [["C", "2a", 0.0574, 0, 0.1883], ["C", "2a", 0.1439, 0.1538, 0.1303], ["C", "2a", 0.1529, 0.058, 0.2663], ["C", "2a", 0.1529, 0.9431, 0.3966], ["C", "2a", 0.325, 0.3646, 0.151], ["C", "2a", 0.3346, 0.138, 0.4233], ["C", "2a", 0.3358, 0.2682, 0.2874], ["C", "2a", 0.4216, 0.424, 0.228], ["C", "2a", 0.442, 0.3189, 0.3706], ["H", "2a", 0.0832, 0.3356, 0.8264], ["H", "2a", 0.0626, 0.8018, 0.4328], ["H", "2a", 0.0717, 0.1107, 0.0693], ["H", "2a", 0.3986, 0.1546, 0.486], ["H", "2a", 0.4334, 0.0849, 0.7546], ["O", "2a", 0.0585, 0.8986, 0.3204], ["O", "2a", 0.3875, 0.9992, 0.6084], ["Br", "2a", 0.4459, 0.568, 0.0686]], "relaxed_in": "r²SCAN+rVV10", "starting_structure": "a measured one from the Crystallography Open Database"}, "ground_state": {"method": "r²SCAN+rVV10", "program": "dft", "energy_above_hull_meV_per_atom": 294, "magnetic_order": "none"}, "notes_on_the_results": {"notes": ["Among the atoms of Br, Vzz lies along 2 different directions.", "By Löwdin's projections, Br's p orbital along the axis of Vzz holds 1.21 electrons, and the two across it 1.94 each on average. These counts move charge from anions to cations, so they compare only between sites with like neighbours, and to about 0.03 electron. In our tests such counts followed large changes of a gradient, but not always those of about 10%.", "Where the asymmetry is near 1, Vzz's sign and axis say little.", "The remaining notes are on the crystal's structure and ground state.", "Its volume ends 5% smaller than in the measured structure from which it began. The calculation leaves out thermal and zero-point expansion."]}, "run_times": {"this_property": ["r²SCAN+rVV10 single point with electric field gradients (34 atoms, 120 k-points): 13 s on 16 vCPUs (AMD EPYC).", "r²SCAN+rVV10 single point (34 atoms, 120 k-points): 23 s on 16 vCPUs (AMD EPYC).", "Together these used 9.6 vCPU-minutes."]}}